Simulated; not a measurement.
{"formula": "AgBS2O8", "space_group": "P4/ncc", "property": "dielectric response", "method": {"name": "r²SCAN perturbation theory, at 0 K", "program": "dft", "known_error": "In our tests against measurements, in r²SCAN, electronic permittivities under 5, in transition metals' compounds, were typically 10% off (4 crystals), and static ones under 20 were 4% off (85, mostly measured at room temperature)."}, "notes": ["The indices and the reflectance, at normal incidence, hold well below the gap and above the vibrations, and the polarisability is by Clausius and Mossotti's relation.", "Tensors have x along a and y in the plane of a and b, and a Born tensor is that of the atom at its site's listed position, with a row for each direction of the field. An element's sites are numbered in the structure's order.", "The listed frequencies are harmonic, at Γ and transverse, with each degenerate set given once. Stability away from Γ wasn't calculated.", "The remaining notes are on the crystal's structure and ground state.", "r²SCAN puts Cu's and Ag's filled d levels too high, so such a compound's gap is typically 0.8 to 1.5 eV too narrow, and can close."], "structure": {"origin_choice": 2, "cell": {"a": 8.68, "c": 7.298}, "sites": [["Ag", "4c", 0.25, 0.25, 0.0749], ["B", "4b", 0.75, 0.25, 0], ["S", "8f", 0.0875, 0.9125, 0.25], ["O", "16g", 0.0616, 0.115, 0.8277], ["O", "16g", 0.1122, 0.7176, 0.8908]], "relaxed_in": "r²SCAN", "starting_structure": "a calculated one from the Open Quantum Materials Database"}, "values": {"static_permittivity": 9.58, "electronic_permittivity": 2.78, "ionic_permittivity": 6.81, "refractive_index": 1.67, "principal_refractive_indices": [1.667, 1.667, 1.667], "birefringence": 0.0, "reflectance_below_the_gap": 0.062, "electronic_polarisability_Å3_per_formula_unit": 12.2, "static_permittivity_tensor": [[8.72, 0, 0], [0, 8.72, 0], [0, 0, 11.3]], "electronic_permittivity_tensor": [[2.78, 0, 0], [0, 2.78, 0], [0, 0, 2.78]], "born_charges_e": [{"site": "Ag", "mean": 1.55, "tensor": [[1.57, 0, 0], [0, 1.57, 0], [0, 0, 1.51]]}, {"site": "B", "mean": 2.67, "tensor": [[2.43, -0.64, 0], [0.64, 2.43, 0], [0, 0, 3.14]]}, {"site": "S", "mean": 3.69, "tensor": [[3.75, -0.19, 0.35], [-0.19, 3.75, 0.35], [-0.33, -0.33, 3.58]]}, {"site": "O1", "mean": -1.29, "tensor": [[-1.88, -0.27, -0.38], [-0.18, -0.94, -0.11], [-0.2, -0.01, -1.05]]}, {"site": "O2", "mean": -1.61, "tensor": [[-1.42, -0.34, -0.58], [-0.55, -1.5, -0.66], [-0.64, -0.85, -1.91]]}], "infrared_active_frequencies_cm-1": [40, 41, 58, 84, 143, 153, 192, 244, 247, 300, 381, 414, 460, 537, 550, 578, 612, 662, 877, 885, 910, 943, 992, 1015, 1189, 1335, 1392], "permittivity_that_each_adds": [0.02, 2.12, 3.08, 0.01, 0.08, 0.0, 0.06, 0.02, 0.02, 0.01, 0.01, 0.0, 0.02, 0.05, 0.35, 0.0, 0.12, 0.04, 0.01, 0.27, 0.0, 0.03, 0.04, 0.31, 0.03, 0.1, 0.01], "other_optical_frequencies_cm-1": [33, 38, 42, 53, 55, 57, 67, 70, 103, 127, 130, 135, 151, 159, 178, 179, 193, 218, 223, 239, 248, 248, 249, 300, 302, 302, 304, 309, 371, 377, 378, 410, 454, 455, 457, 458, 468, 526, 532, 541, 555, 556, 565, 583, 608, 619, 621, 621, 621, 644, 645, 656, 740, 748, 867, 871, 877, 887, 913, 937, 989, 1003, 1027, 1052, 1053, 1061, 1105, 1114, 1186, 1198, 1199, 1220, 1238, 1308, 1310, 1329, 1354], "highest_polar_longitudinal_frequency_cm-1": 1402}, "ground_state": {"method": "r²SCAN", "program": "dft", "energy_above_hull_meV_per_atom": 0, "magnetic_order": "none"}, "notes_on_the_results": {"notes": ["Of the 6.81 that the ions add to the mean permittivity, 3.08 comes from the vibration at 58 cm⁻¹ (kinetic energy 65% Ag and 23% O) and 2.12 from that at 41 cm⁻¹ (65% Ag, 22% O and 11% S). The polar vibrations' mean frequency, weighted by what each adds and taken over inverse squares, is 56 cm⁻¹.", "The lowest optical vibration's kinetic energy is 100% Ag, and the highest one's 54% O and 46% S.", "The structure's symmetry forbids piezoelectricity."]}, "run_times": {"this_property": ["r²SCAN DFPT Γ-point phonons, permittivity and Born charges with their ground state (48 atoms, 16 k-points, further k-points of its own for the field's response): 1.8 min on 16 vCPUs (AMD EPYC)."]}}